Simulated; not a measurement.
{"formula": "Hf7Sb2As2", "space_group": "Imm2", "property": "relaxed structure and formation energy", "method": {"name": "r²SCAN", "program": "dft", "known_error": "On compounds other than oxides and halides in our tests, it missed measured formation enthalpies by 0.06 eV per atom and volumes by 1.6% on average. Its competing phases and elements may have used any of our builds. Put on one zero, their energies agreed within 0.13 meV per atom in nine of ten, but about one magnetic run in fifty ended in another state."}, "notes": ["A learned potential took the relaxation's first steps, and DFT finished it. No distortion of lower symmetry was looked for, except any that an order of spins or orbitals brings, so the crystal may be unstable against one.", "The values with spin–orbit coupling rest on a further run, with no atom moved. All the others leave it out.", "The hull is built from a list of measured and predicted phases of these elements, in the same method. Most of those were relaxed by a learned potential and then loosely by DFT, which in a few left the potential's cell as it was.", "In our tests the cohesive energies of 22 transition metals missed by 0.4 eV per atom on average, and a compound carries its elements' errors in proportion.", "The states at the Fermi level are averaged over about 0.1 eV.", "A label such as Hf1 counts that element's sites, in the structure's order.", "Our list of phases has no other structure of this formula, so none was compared."], "structure": {"cell": {"a": 3.655, "b": 14.762, "c": 8.522}, "sites": [["Hf", "2a", 0, 0, 0], ["Hf", "4d", 0, 0.1242, 0.411], ["Hf", "4d", 0, 0.3241, 0.6203], ["Hf", "4d", 0, 0.3446, 0.2295], ["Sb", "2a", 0, 0, 0.6677], ["Sb", "2b", 0, 0.5, 0.7683], ["As", "4d", 0, 0.2421, 0.92]], "relaxed_in": "r²SCAN", "before_relaxation": {"source": "a calculated one from the Alexandria database", "space_group": "Imm2", "cell": {"a": 3.67, "b": 14.82, "c": 8.541}, "sites": [["Hf", "2a", 0, 0, 0], ["Hf", "4d", 0, 0.1251, 0.41], ["Hf", "4d", 0, 0.3249, 0.6192], ["Hf", "4d", 0, 0.3443, 0.2276], ["Sb", "2a", 0, 0, 0.6663], ["Sb", "2b", 0, 0.5, 0.7696], ["As", "4d", 0, 0.2412, 0.9187]]}}, "values": {"formation_energy_eV_per_atom": -0.694, "energy_above_hull_meV_per_atom": 67, "cohesive_energy_eV_per_atom": 5.73, "band_gap_eV": 0.0, "states_at_fermi_level_per_eV_per_atom": 0.64, "unenhanced_sommerfeld_coefficient_mJ_per_K2_per_mol_of_atoms": 1.5, "density_g_per_cm3": 11.87, "volume_Å3_per_atom": 20.9, "magnetic_order": "none", "formation_energy_with_spin_orbit_eV_per_atom": -0.698, "band_gap_with_spin_orbit_eV": 0.0, "states_at_fermi_level_with_spin_orbit_per_eV_per_atom": 0.63, "dimensions_of_bonding": 3, "is_polar": true, "nearest_neighbours_Å": {"Hf–As": 2.68, "Hf–Sb": 2.83}, "neighbours": {"Hf1": "3 Sb (1 at 2.83 and 2 at 2.93 Å) and 10 Hf (4 at 3.34, 2 at 3.66 and 4 at 3.73 Å)", "Hf2": "2 As at 2.69 Å, 3 Sb (1 at 2.85 and 2 at 2.86 Å) and 9 Hf at 3.17 to 3.67 Å", "Hf3": "3 As (2 at 2.68 and 1 at 2.83 Å), 1 Sb at 2.89 Å and 10 Hf at 3.17 to 3.66 Å", "Hf4": "3 As (2 at 2.76 and 1 at 3.04 Å), 2 Sb at 2.98 Å and 10 Hf at 3.23 to 3.73 Å", "Sb1": "7 Hf (1 at 2.83, 2 at 2.85 and 4 at 2.98 Å)", "Sb2": "8 Hf (4 at 2.86, 2 at 2.89 and 2 at 2.93 Å)", "As": "8 Hf at 2.68 to 3.04 Å"}, "shortest_distances_of_other_pairs_Å": {"Sb–Sb": 3.66}, "lowest_mixture_of_other_formulas": [{"formula": "Hf5SbAs2", "space_group": "I4/mcm", "share_of_atoms": 0.727, "formation_energy_eV_per_atom": -0.85, "structure_is_by_analogy": true}, {"formula": "Hf2Sb", "space_group": "Pnnm", "share_of_atoms": 0.273, "formation_energy_eV_per_atom": -0.524, "structure_is_by_analogy": true}], "energy_above_that_mixture_meV_per_atom": 67}, "notes_on_the_results": {"notes": ["Through its 2 As, Hf2 shares edges with 2 Hf, and corners with 10 Hf (Hf–As–Hf 70 to 141°). Through their 3 As, Hf3 and Hf4 each share edges with 4 Hf, and corners with 13 Hf (Hf–As–Hf 70 to 141°). That count leaves out Sb.", "The formation energy is relative to hcp Hf, rhombohedral Sb and black As (not its usual form).", "No lower state came from starting with parallel or opposed spins."]}, "run_times": {"relaxation_and_ground_state": ["The learned potential PET-MAD, first guess at the structure, which DFT may not use (11 atoms): 12 s on 4 vCPUs (AMD EPYC).", "r²SCAN single point, 8 runs (11 atoms): from 38 s (160 k-points, light settings) to 84 s (160 k-points, spin-polarised, light settings) on 4 vCPUs (Intel Xeon), summing to 8.9 min.", "r²SCAN single point, 3 runs (11 atoms): from 36 s (160 k-points, spin-polarised, light settings) to 42 s (480 k-points) on 16 vCPUs (Intel Xeon), summing to 1.9 min.", "r²SCAN relaxation (11 atoms, 192 k-points, 6 steps): 23 s on 16 vCPUs (Intel Xeon).", "r²SCAN single point with band energies (11 atoms, 225 k-points, bands at 205 k-points): 33 s on 16 vCPUs (Intel Xeon).", "r²SCAN single point with density of states (11 atoms, 80 k-points, 640-point k-mesh for the density of states): 24 s on 16 vCPUs (Intel Xeon).", "r²SCAN+SOC single point with density of states (11 atoms, 80 k-points, 640-point k-mesh for the density of states): 2.1 min on 16 vCPUs (Intel Xeon).", "Together these used 2.0 vCPU-hours."]}}